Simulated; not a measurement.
{"formula": "Ga2O3", "space_group": "R-3c", "property": "a dopant's or impurity's charge states, levels and formation energy", "of": {"defect": "Gd on Ga's site"}, "series": ["Guests on Ga's site in Ga2O3 (R-3c)", "Gd on Ga's site in different crystals"], "results": {"r²SCAN": {"method": {"name": "r²SCAN supercell at one k-point, searched from several starting structures in PBEsol, corrected for its size, and set against HSE06's band edges, with the energies of the states that are stable or nearly so from a larger supercell of 190 atoms, with the 4f electrons of Gd held in the core, as many as Gd³⁺ has", "program": "VASP 6.6.1 for the supercells and the alignment of the band edges, and our DFT code for the host's permittivities, gap in HSE06 and competing phases, with our own scripts for the search, the relaxations and the size correction", "known_error": "As it's run here, against 16 measured levels of s and p elements on a site (12 in Si or Ge), this method was 0.09 eV off on average, or 7% of the gap (34% at worst), where guessing mid-gap is 31% off. That passed our mark. It gave no value for 2 more. The tests of the method as it's run here weren't blind: the calculation, and our rules for which values count, were refined after results on those cases had been seen, though nothing was fitted to them. Any level at which the 4f shell of Gd gains or loses an electron is missing, and so is any charge that needs one. Localised holes have come out as much as 0.8 eV too deep, which for Zn in Ga₂O₃ was 108% of the measured depth. Formation energies were checked only for 8 interstitial 3d metals in Si, and were 0.43 eV (16%) from measured ones on average, and mostly too low.", "formation_energies": "They are VASP's, all raised by 0.27 eV, which is our DFT code's difference from it on single points at a charge of 0, each with its own elements. That is because VASP's PAW files here are lighter."}, "values": {"host_band_gap_in_HSE06_eV": 4.64, "stable_charges": [1, 0], "transition_levels": [{"charges": "+1/0", "rests_on": "the carrier's orbital in the distorted cell without it, which avoids self-interaction", "above_valence_band_eV": 0.89, "below_conduction_band_eV": 3.74, "kind": "hole localised at the defect"}], "formation_energy_with_fermi_level_at_valence_band_top_eV": {"+2": 1.53, "+1": 1.33, "0": 2.23}, "formation_energy_with_fermi_level_in_mid_gap_eV": 2.23, "growth_for_these_energies": {"favours_the_defect": "most", "chemical_potentials_from_elements_at_0_K_eV": {"Gd": -4.96, "Ga": -0.17}, "in_equilibrium_with": ["solid Gd₃Ga₅O₁₂ from the Materials Project"]}, "unpaired_electrons_outside_4f_shells": {"+1": 1, "0": 0}, "capture_of_a_carrier": {"charge_before": 1, "captures": "electron", "zero_phonon_line_eV": 3.74, "relaxation_energy_eV": 1.42, "mean_phonon_energy_meV": 63, "huang_rhys_factor": 22.6, "classical_barrier_to_nonradiative_capture_eV": 0.96, "emission_peak_if_radiative_eV": 2.33, "emission_width_at_300_K_eV": 0.77}}, "bader_charges": {"method": "Bader's partition of r²SCAN's density in our DFT code, on VASP's structures and spins, in units of e. They are usually much smaller than formal charges.", "by_the_cell's_charge": {"0": {"guest": 2.17, "atom_that_it_replaces": 2.01, "nearest_neighbours": [{"element": "O", "count": 6, "mean_charge": -1.36, "in_the_perfect_crystal": -1.34}]}}}, "second_code": {"method": "Our DFT code repeated the stable states in r²SCAN as single points on VASP's structures and spins, with its own PAW files and its own energies of the elements. It then searched each for a lower electronic state, with the spin free and the atoms held. The structures, the band edges, any change in a larger supercell and any hydrogen-like estimate are taken from the first calculation, so those aren't checked. For a localised carrier only the closed shell at its structure was repeated, since its energy is taken from that.", "levels_above_valence_band": {"(+1/0)": {"VASP_eV": 0.89, "dft_eV": 0.9, "difference_as_percent_of_the_gap": 0.1}}, "formation_energy_from_the_elements_in_mid_gap": {"VASP_eV": -2.83, "dft_eV": -2.56, "difference_as_percent": 9.4}, "search_by_charge": {"0": "It found no state more than 0.05 eV lower."}}}, "HSE06": {"method": {"name": "HSE06 supercell at one k-point, with the atoms relaxed from where r²SCAN left them after a search in PBEsol, and corrected for its size, with r²SCAN's changes of energy in a larger supercell of 190 atoms, with the 4f electrons of Gd held in the core, as many as Gd³⁺ has", "program": "Our DFT code, after the semilocal runs in VASP 6.6.1, with our own scripts for the search, the relaxations and the size correction", "known_error": "As it's run here, against 18 measured levels of s and p elements on a site (13 in Si or Ge), this method was 0.08 eV off on average, or 9% of the gap (36% at worst), and mostly too high, where guessing mid-gap is 32% off. That passed our mark. The tests of the method as it's run here weren't blind: the calculation, and our rules for which values count, were refined after results on those cases had been seen, though nothing was fitted to them. Any level at which the 4f shell of Gd gains or loses an electron is missing, and so is any charge that needs one. It usually binds a localised hole less deeply than the study in r²SCAN does."}, "values": {"host_band_gap_eV": 4.64, "stable_charges": [1, 0], "further_charges_may_be_stable": true, "transition_levels": [{"charges": "+1/0", "above_valence_band_eV": 0.49, "below_conduction_band_eV": 4.14}]}}, "DD-RSH-CAM": {"method": {"name": "DD-RSH-CAM supercell at one k-point, with the atoms relaxed from where r²SCAN left them after a search in PBEsol, and corrected for its size, with r²SCAN's changes of energy in a larger supercell of 190 atoms, with the 4f electrons of Gd held in the core, as many as Gd³⁺ has", "program": "Our DFT code, after the semilocal runs in VASP 6.6.1, with our own scripts for the search, the relaxations and the size correction", "known_error": "As it's run here, against 16 measured levels of s and p elements on a site (13 in Si or Ge), this method was 0.10 eV off on average, or 10% of the gap (42% at worst), and mostly too high, where guessing mid-gap is 31% off. That passed our mark. It gave no value for 2 more. The tests of the method as it's run here weren't blind: the calculation, and our rules for which values count, were refined after results on those cases had been seen, though nothing was fitted to them. Any level at which the 4f shell of Gd gains or loses an electron is missing, and so is any charge that needs one. Localised holes have come out over 1 eV too deep, which for Li in MgO is over 150% of the measured depth."}, "values": {"host_band_gap_eV": 5.89, "stable_charges": [1, 0], "further_charges_may_be_stable": true, "transition_levels": [{"charges": "+1/0", "above_valence_band_eV": 1.53, "below_conduction_band_eV": 4.36}], "capture_of_a_carrier": {"charge_before": 1, "captures": "electron", "zero_phonon_line_eV": 4.36, "relaxation_energy_eV": 1.74, "mean_phonon_energy_meV": 54, "huang_rhys_factor": 32.2, "classical_barrier_to_nonradiative_capture_eV": 0.98, "emission_peak_if_radiative_eV": 2.62, "emission_width_at_300_K_eV": 0.82}}}}, "formation_energy_from_the_elements_in_mid_gap": {"about": "The guest comes from its element at 0 K, and any atom that it replaces returns to its own, so no compound limits their chemical potentials. The Fermi level is in the middle of HSE06's gap, and each method has its own lowest charge there. The elements have r²SCAN's structures and magnetic orders in each method, but for weak moments and moves worth under 0.05 eV, and any change that r²SCAN found in a larger supercell is added in each. Unless it's noted otherwise, the r²SCAN and rev-vdW-DF2 values are VASP's, shifted by our DFT code's difference from it on single points in r²SCAN. The HSE06 value comes from the same code and supercells as its levels, with no dispersion forces. The rev-vdW-DF2 value comes from single points in VASP on r²SCAN's structures and spins, at each charge within 0.5 eV of the lowest in r²SCAN. HSE06's and rev-vdW-DF2's formation energies haven't been checked against measurements. The shift of VASP's values is 0.27 eV upwards. The 4f electrons of Gd are held in the core, in the metal too, which may move all these values alike by some tenths of an eV.", "r²SCAN": {"program": "VASP, shifted towards our DFT code", "charge": 0, "energy_eV": -2.56}, "HSE06": {"program": "our DFT code", "charge": 0, "energy_eV": -2.51, "by_charge_with_fermi_level_at_valence_band_top_eV": {"+1": -3.01, "0": -2.51}}, "rev-vdW-DF2": {"program": "VASP, shifted towards our DFT code", "charge": 0, "energy_eV": -2.3}, "agreement": {"on_the_sign": "they agree", "spread_eV": 0.26, "spread_as_percent_of_the_mean_size": 11}}, "explaining_quantities": {"about": "These are for the first supercell, and the charges that came out stable, except those whose energy is only an estimate. Each functional relaxes from the last one's structure, and stops once it's predicted to gain under 8 meV more (16 in r²SCAN, after its first step), so distances may be a few hundredths of an Å off its own minimum, or still the last one's. One k-point can split bonds that should be equal, by as much as 6% for a soft centre in a narrow gap, and so a splitting of that size doesn't show a real distortion. A guest's move off its site may be false too. Orbitals are Kohn–Sham ones at the supercell's one k-point, which misses the band edges, and count from that functional's own valence-band top with no correction for the cell's charge, so they aren't transition levels. The nearest atoms needn't all be bonded.", "host_band_edges_on_r²SCAN's_structure_with_the_mean_potentials_aligned": {"r²SCAN": {"valence_band_top_eV": 0.0, "conduction_band_bottom_eV": 3.54}, "HSE06": {"valence_band_top_eV": -0.8, "conduction_band_bottom_eV": 3.83}}, "host_static_permittivity_in_r²SCAN_principal_values": [12.3, 12.3, 18.1], "r²SCAN": {"moments_and_shares": "within VASP's atomic spheres", "nearest_atoms_of_the_replaced_atom_Å": {"O": [1.93, 1.93, 1.93, 2.07, 2.07, 2.07]}, "by_charge": {"+1": {"nearest_atoms_Å": {"O": [2.13, 2.14, 2.2, 2.33, 2.34, 2.39]}, "guest_off_its_site_Å": 0.34, "largest_move_of_a_host_atom_Å": 0.49, "percent_of_the_trapped_carrier_on_the_guest": 7}, "0": {"nearest_atoms_Å": {"O": [2.13, 2.13, 2.14, 2.35, 2.35, 2.36]}, "guest_off_its_site_Å": 0.28, "largest_move_of_a_host_atom_Å": 0.32, "the_cell's_moment_μB": 0, "highest_filled_orbital": {"eV": 0.08, "percent_on_the_guest": 7}, "lowest_empty_orbital": {"eV": 4.83, "percent_on_the_guest": 1}}}}, "HSE06": {"moments_and_shares": "Hirshfeld's and Voronoi's, in our DFT code", "nearest_atoms_of_the_replaced_atom_Å": {"O": [1.93, 1.93, 1.93, 2.07, 2.07, 2.07]}, "by_charge": {"+2": {"is_settled": false, "nearest_atoms_Å": {"O": [2.09, 2.14, 2.18, 2.38, 2.39, 2.54]}, "guest_off_its_site_Å": 0.56, "largest_move_of_a_host_atom_Å": 1.02, "the_cell's_moment_μB": 0, "highest_filled_orbital": {"eV": 0.03, "percent_on_the_guest": 2}, "lowest_empty_orbital": {"eV": 5.43, "percent_on_the_guest": 1}}, "+1": {"nearest_atoms_Å": {"O": [2.14, 2.14, 2.22, 2.35, 2.36, 2.41]}, "guest_off_its_site_Å": 0.35, "largest_move_of_a_host_atom_Å": 0.51, "the_cell's_moment_μB": 1, "moment_on_the_guest_μB": 0.02, "highest_filled_orbital": {"eV": 0.0, "percent_on_the_guest": 1}, "lowest_empty_orbital": {"eV": 1.98, "percent_on_the_guest": 2}}, "0": {"nearest_atoms_Å": {"O": [2.11, 2.11, 2.12, 2.36, 2.37, 2.37]}, "guest_off_its_site_Å": 0.31, "largest_move_of_a_host_atom_Å": 0.31, "the_cell's_moment_μB": 0, "highest_filled_orbital": {"eV": 0.01, "percent_on_the_guest": 2}, "lowest_empty_orbital": {"eV": 5.95, "percent_on_the_guest": 0}}}}, "DD-RSH-CAM": {"moments_and_shares": "Hirshfeld's and Voronoi's, in our DFT code", "nearest_atoms_of_the_replaced_atom_Å": {"O": [1.93, 1.93, 1.93, 2.07, 2.07, 2.07]}, "by_charge": {"+2": {"is_settled": false, "nearest_atoms_Å": {"O": [2.08, 2.14, 2.19, 2.36, 2.38, 2.54]}, "guest_off_its_site_Å": 0.55, "largest_move_of_a_host_atom_Å": 1.01, "the_cell's_moment_μB": 0, "highest_filled_orbital": {"eV": -0.01, "percent_on_the_guest": 1}, "lowest_empty_orbital": {"eV": 6.91, "percent_on_the_guest": 1}}, "+1": {"nearest_atoms_Å": {"O": [2.14, 2.15, 2.21, 2.36, 2.36, 2.42]}, "guest_off_its_site_Å": 0.35, "largest_move_of_a_host_atom_Å": 0.5, "the_cell's_moment_μB": 1, "moment_on_the_guest_μB": 0.01, "highest_filled_orbital": {"eV": 0.02, "percent_on_the_guest": 1}, "lowest_empty_orbital": {"eV": 4.14, "percent_on_the_guest": 1}}, "0": {"nearest_atoms_Å": {"O": [2.13, 2.13, 2.14, 2.36, 2.37, 2.37]}, "guest_off_its_site_Å": 0.29, "largest_move_of_a_host_atom_Å": 0.32, "the_cell's_moment_μB": 0, "highest_filled_orbital": {"eV": 0.01, "percent_on_the_guest": 2}, "lowest_empty_orbital": {"eV": 7.27, "percent_on_the_guest": 0}}}}}, "structure": {"host": {"relaxed_in": "r²SCAN", "relaxed_by": "our DFT code", "cell": {"a": 4.986, "c": 13.444}, "sites": [["Ga", "12c", 0, 0, 0.1446], ["O", "18e", 0.3036, 0, 0.25]], "starting_structure": "a measured one from the Crystallography Open Database"}, "defect_in_r²SCAN": {"supercell_vectors_Å": [[-4.986, -8.635, 0.0], [-9.971, 0.0, 0.0], [-4.986, -2.878, -8.962]], "the_16_nearest_atoms_from_the_guest_by_charge_Å": {"+1": [["O", -2.06, 0.23, -0.52], ["O", 1.08, 1.78, -0.5], ["O", 0.9, -1.94, -0.54], ["O", -0.79, -1.29, 1.78], ["O", 1.53, 0.1, 1.77], ["O", -0.82, 1.41, 1.75], ["Ga", -0.04, -2.87, 1.04], ["O", 1.63, -0.06, -2.61], ["Ga", 2.48, 1.57, 0.96], ["O", -1.0, -1.28, -2.64], ["Ga", -0.03, 0.08, 3.1], ["Ga", -2.56, 1.53, 0.94], ["O", -1.52, -2.77, -0.5], ["O", 3.17, 0.2, -0.49], ["O", -0.79, 1.63, -2.66], ["Ga", 2.57, -1.41, -1.38]], "0": [["O", 0.92, -1.84, -0.56], ["O", 1.13, 1.72, -0.57], ["O", -2.06, 0.13, -0.57], ["O", 1.57, 0.05, 1.75], ["O", -0.75, -1.38, 1.75], ["O", -0.83, 1.34, 1.75], ["Ga", 0.0, 0.01, 3.07], ["Ga", 2.53, 1.49, 0.9], ["Ga", 0.02, -2.94, 0.9], ["Ga", -2.56, 1.45, 0.9], ["O", -0.96, -1.41, -2.71], ["O", 1.7, -0.12, -2.71], ["O", -0.75, 1.53, -2.71], ["O", -1.5, -2.85, -0.54], ["O", 3.22, 0.14, -0.54], ["O", -1.73, 2.73, -0.54]]}}}, "notes": {"on all the methods": ["Charges from +2 to −2 were calculated, in a supercell of 80 atoms whose images lie 10.0 Å apart. There, at one mean-value k-point, away from Γ, VASP relaxed 43 defect structures with PBEsol, and then, with r²SCAN, the best at each charge that the defect held. A relaxation stops, often at its first step in the second functional, once it is predicted to gain under 4 meV more in the first or 8 meV in the second (16 after its first step), and that gain is counted. One that runs out of steps may have up to 50 meV left. The size correction (after Kumagai and Oba) uses a static permittivity of 12.3 to 18.1 by axis. Of the structures in PBEsol, 16 began from random distortions, at charges of +2 and 0, and nine of these came to no usable end. Where PBEsol left other forms near the best there, the lowest few were relaxed in r²SCAN too. Last, one in PBEsol began from the best structure of a nearby charge. That stage found no clearly lower state that is counted.", "The 4f electrons of Gd are held in the core, so any band edge, level or trapping that they would bring is left out.", "An electron that might trap itself beside it wasn't sought.", "Only the nearest neighbours are listed, so longer bonds may be left out.", "Every value leaves out spin–orbit coupling, which in r²SCAN hardly changes the host's gap.", "The host was relaxed with its symmetry kept. On a coarser k-mesh that both codes took, VASP's gap with the supercell's PAW files differs from our DFT code's in HSE06 by −0.019 eV (−0.4%), and in DD-RSH-CAM by −0.041 eV (−0.7%). The conduction-band bottom is set by our DFT code's gap, so depths below it from VASP's cells would change by as much against VASP's own.", "DD-RSH-CAM's share of exact exchange comes from the electronic permittivity in r²SCAN, and wasn't made self-consistent. Fitted to the screening in the random-phase approximation on r²SCAN's bands, its inverse range is 1.53 Å⁻¹.", "The search can still miss a lower structure. In 91 settled defects of a random sample, twelve further random starting structures at each charge that they held lowered the least energy at some Fermi level by over 0.1 eV in 11, in r²SCAN's first supercell. The median of those falls was 0.4 eV (17% of the gap), and the largest 1.9 eV. Counting unstable charges too, 27 of 424 states fell by over 0.1 eV. This record's values include no such further random structures.", "To scale any error here, 0.1 eV is 2.2% of this crystal's gap in HSE06. The tests and other runs of ours that the methods' notes cite mostly used earlier builds of the programs."], "on r²SCAN": ["Aligned by the mean electrostatic potential, HSE06's valence-band top lies 0.80 eV below r²SCAN's, and its conduction-band bottom 0.29 eV above r²SCAN's, whose gap is 3.54 eV with the supercell's settings. Unless it is said below, a deep level stays put while those edges move, so its depth changes by that edge's shift.", "With r²SCAN, VASP also relaxed the states that are stable or nearly so in a larger supercell, of 190 atoms whose images lie 13.3 Å apart, and corrected them likewise. That changed their energies by +0.16 eV at +2, +0.06 eV at +1 with the hole trapped and −0.07 eV at 0. The results include those changes, while the structures are the first cell's. Any other charge takes the change of the nearest one that was repeated without a trapped carrier. Counting from the valence-band top, the first cell alone gave (+1/0) at 1.02 eV. A still larger cell might move (+1/0) by up to as much again, either way.", "At the level (+1/0) the hole is localised on a pair of O that were 2.42 Å apart. Its energy is taken from the orbital that it empties, in the distorted cell with that orbital filled, since r²SCAN would spread it out, and moves with the valence-band top from r²SCAN to HSE06.", "At a charge of 0, it has 6 O at 2.13 to 2.36 Å, where Ga had 6 O at 1.93 to 2.07 Å, and lies 0.3 Å off the site. At a charge of +1 the defect has the localised hole. It is shared by two O, which close from 2.42 to 2.24 Å and hold 52% and 24% of its orbital.", "At a charge of +2 it or the atoms near it can rearrange, but the best such structure that was found misses being stable by 0.19 eV where it comes nearest: it has 6 O at 2.08 to 2.52 Å, where Ga had 6 O at 1.93 to 2.07 Å, and lies 0.6 Å off the site, and one O atom has moved 1.0 Å off its site, and two O have formed a bond of 1.51 Å.", "At a charge of +1 the defect can capture an electron from the conduction-band bottom, which frees 3.74 eV. The atoms then move, by 2.7 amu^½ Å in mass-weighted distance, and give 1.42 eV to phonons, so the emission peaks at 2.33 eV. That relaxation includes its change of +0.13 eV from the first supercell to the larger one in r²SCAN, since that cell changed the two charges' energies unequally. Of the first supercell's 1.29 eV, 0.37 eV is the correction for the cell's size, mostly for the ions' polarisation beyond it. The motion and its forces are only those within the cell. By the forces that set off that motion, the phonons' mean energy is 63 meV, and so the Huang–Rhys factor is 23. That makes the band 0.70 eV wide at half its height in the cold, and 0.77 eV at 300 K. The two states' parabolas cross 0.96 eV up, which is the classical barrier to capture without light. Any error in HSE06's gap passes into these energies. Stiff modes rule the phonons' mean energy, so the Huang–Rhys factor is a lower bound. This isn't the light of a transition within Gd's own d or f shells, which wasn't calculated. In our tests of an earlier version of this method in GaN, emission peaks were 0.15 to 0.9 eV too low, or 4 to 26% of its gap.", "By this method a hole also traps itself in the perfect crystal, by 0.56 eV, so no more than the rest of its depth binds it to the defect.", "O₂ is taken as no richer than at 1000 K and 1 bar, and all else is at 0 K.", "HSE06 often makes so wide a gap too narrow, by a few tenths of an eV or, in the widest, by over 2 eV, so levels may lie further from one edge or both than is given, and one just inside the true gap may be missed. The edges' error also passes into the formation energies of charged states, and of those with a shallow or localised carrier.", "The chemical potentials rest on energies at 0 K in r²SCAN, by our DFT code, of the elements, the host and any competing phases, each relaxed within its symmetry and searched for lower magnetic states in small cells. Those phases were picked from lists of known and predicted crystals by earlier calculations and learned potentials' estimates, so one may have been missed. Unmeasured cells that seem to be only the host with a little of the guest weren't counted.", "The formation energy depends only on the difference between the two chemical potentials, and other pairs may give the same.", "In our DFT code's runs too the 4f electrons of Gd were held in the core, which can put a potential that is counted from the metal some tenths of an eV off."], "on HSE06": ["Our DFT code then relaxed the perfect cell and three of the defect's structures in HSE06, on the same lattice. The perfect cell's atoms hardly moved. The valence-band top and the gap of 4.64 eV are HSE06's by our DFT code for the crystal's own cell, whose atoms were relaxed likewise, but on a k-mesh and with its symmetry kept. That hardly changed the gap.", "At a charge of +2, some of the holes are in a bond between the host's own O atoms. In HSE06 the lowest such bond that we found in the perfect crystal, calculated likewise, has its own level (+2/0) 0.39 eV above the valence-band top. The defect's state in HSE06 lies only 0.12 eV lower than it would with such holes in such bonds far away, so they are taken as the host's, and that method counts no charge from +2 up. Whether a charge more positive than +1 is stable isn't known.", "At each structure's end our DFT code searched for a lower electronic state, with the net spin free. The atoms were held in that search, so it can miss a state that is lower only once they have moved. For the states that count it found none more than 0.03 eV lower.", "With r²SCAN, VASP also relaxed the states that are stable or nearly so in a larger supercell, of 190 atoms whose images lie 13.3 Å apart, and corrected them likewise. That changed their energies by +0.16 eV at +2, +0.06 eV at +1 and −0.07 eV at 0. HSE06 wasn't run in that cell, and its energies at those charges are given the same changes. A still larger cell might move a level by up to as much again, either way. Any other charge takes the change of the nearest one that was repeated without a trapped carrier. Where its own hole is spread and not trapped, that state takes the change of the one without it.", "No negative state was found to be stable in the gap.", "Counting from the valence-band top, the study from r²SCAN's energies, in the same gap, has (+1/0) at 0.89 eV. That study's energy at a charge of +1 isn't plain r²SCAN's, whose self-interaction tends to spread a carrier. The trapped hole's energy is taken from its orbital, as calculated in the same structure without that carrier.", "At a charge of 0, it has 6 O at 2.11 to 2.37 Å, where Ga had 6 O at 1.93 to 2.07 Å, and lies 0.3 Å off the site. At a charge of +1, with one unpaired electron and 60% of the atoms' spin on one O, it has 6 O at 2.14 to 2.41 Å, where Ga had 6 O at 1.93 to 2.07 Å, and lies 0.4 Å off the site. At a charge of +2, it has 6 O at 2.09 to 2.54 Å, where Ga had 6 O at 1.93 to 2.07 Å, and lies 0.6 Å off the site, and one O atom has moved 1.0 Å off its site, and two O have formed a bond of 1.46 Å.", "The defect's own relaxation in HSE06 gained 0.06 eV at +2, 0.02 eV at +1 and 0.01 eV at 0. With self-interaction taken out, the study in r²SCAN traps a hole 0.89 eV from the valence-band top, at a charge of +1. Methods can differ by half an eV or more on such a carrier, even on one structure.", "That relaxation includes its change of +0.13 eV from the first supercell to the larger one in r²SCAN, since that cell changed the two charges' energies unequally. Of the first supercell's 1.41 eV, 0.34 eV is the correction for the cell's size, mostly for the ions' polarisation beyond it. The motion and its forces are only those within the cell. By the forces that set off that motion, the phonons' mean energy is 63 meV, and so the Huang–Rhys factor is 25. That makes the band 0.73 eV wide at half its height in the cold, and 0.80 eV at 300 K. The two states' parabolas cross 1.1 eV up, which is the classical barrier to capture without light. Any error in HSE06's gap passes into these energies. Stiff modes rule the phonons' mean energy, so the Huang–Rhys factor is a lower bound. This isn't the light of a transition within Gd's own d or f shells, which wasn't calculated. This hybrid's light, as it's calculated here, wasn't checked against measurement.", "HSE06 often makes so wide a gap too narrow, by a few tenths of an eV or, in the widest, by over 2 eV, so levels may lie further from one edge or both than is given, and one just inside the true gap may be missed.", "The search can miss holes that are trapped on separate anions, and the hybrid was given a further start for them only where its notes say so, on one choice of atoms. So a state with several holes may lie lower than any here, by some tenths of an eV or more, which would move or add levels on the valence band's side.", "This Gd has no valence electron left to give once the defect's charge is 0, so at +2 the further holes are on the host's atoms."], "on DD-RSH-CAM": ["Our DFT code then relaxed the perfect cell and three of the defect's structures in DD-RSH-CAM, on the same lattice. The perfect cell's atoms moved by up to 0.01 Å, which gained 0.00 eV, and the defect's structures were given the same moves beforehand. The valence-band top and the gap of 5.89 eV are DD-RSH-CAM's by our DFT code for the crystal's own cell, whose atoms were relaxed likewise, but on a k-mesh and with its symmetry kept. That hardly changed the gap. DD-RSH-CAM's share of exact exchange falls from 100% at short range to 25% at long range, which is the inverse of the crystal's electronic permittivity, and is half way between at 0.3 Å.", "At a charge of +2, some of the holes are in a bond between the host's own O atoms. In DD-RSH-CAM the lowest such bond that we found in the perfect crystal, calculated likewise, has its own level (+2/0) 1.29 eV above the valence-band top. The defect's state in DD-RSH-CAM lies about as low as it would with such holes in such bonds far away, so they are taken as the host's, and that method counts no charge from +2 up. Whether a charge more positive than +1 is stable isn't known.", "At each structure's end our DFT code searched for a lower electronic state, with the net spin free. The atoms were held in that search, so it can miss a state that is lower only once they have moved. For the states that count it found none more than 0.03 eV lower.", "With r²SCAN, VASP also relaxed the states that are stable or nearly so in a larger supercell, of 190 atoms whose images lie 13.3 Å apart, and corrected them likewise. That changed their energies by +0.16 eV at +2, +0.06 eV at +1 and −0.07 eV at 0. DD-RSH-CAM wasn't run in that cell, and its energies at those charges are given the same changes. A still larger cell might move a level by up to as much again, either way. Any other charge takes the change of the nearest one that was repeated without a trapped carrier. Where its own hole is spread and not trapped, that state takes the change of the one without it.", "As the Fermi level rises through the gap, the defect's charge seems to go from +2 to +1, then 0. (+2/+1) isn't settled, and came out 1.07 eV above the valence-band top and 4.83 eV below the conduction-band bottom. (+1/0) lies 1.53 eV above the valence-band top and 4.36 eV below the conduction-band bottom. No negative state was found to be stable in the gap.", "Counting from the valence-band top, the study from r²SCAN's energies, in HSE06's gap of 4.6 eV, has (+1/0) at 0.89 eV. That puts (+1/0) 3.74 eV below HSE06's conduction-band bottom. That study's energy at a charge of +1 isn't plain r²SCAN's, whose self-interaction tends to spread a carrier. The trapped hole's energy is taken from its orbital, as calculated in the same structure without that carrier.", "At a charge of 0, it has 6 O at 2.13 to 2.37 Å, where Ga had 6 O at 1.93 to 2.07 Å, and lies 0.3 Å off the site. At a charge of +1, with one unpaired electron and 79% of the atoms' spin on one O, it has 6 O at 2.14 to 2.42 Å, where Ga had 6 O at 1.93 to 2.07 Å, and lies 0.4 Å off the site. At a charge of +2, it has 5 O at 2.08 to 2.38 Å, where Ga had 6 O at 1.93 to 2.07 Å (of which 1 O is now 2.54 Å away), and lies 0.5 Å off the site, and one O atom has moved 1.0 Å off its site, and two O have formed a bond of 1.44 Å.", "The defect's own relaxation in DD-RSH-CAM gained 0.12 eV at +2, 0.13 eV at +1 and 0.03 eV at 0. With self-interaction taken out, the study in r²SCAN traps a hole 0.89 eV from the valence-band top, at a charge of +1. Methods can differ by half an eV or more on such a carrier, even on one structure.", "At a charge of +1 the defect can capture an electron from the conduction-band bottom, which frees 4.36 eV. The atoms then move, by 3.4 amu^½ Å in mass-weighted distance, and give 1.74 eV to phonons, so the emission peaks at 2.62 eV. That relaxation includes its change of +0.13 eV from the first supercell to the larger one in r²SCAN, since that cell changed the two charges' energies unequally. Of the first supercell's 1.61 eV, 0.33 eV is the correction for the cell's size, mostly for the ions' polarisation beyond it. The motion and its forces are only those within the cell. By the forces that set off that motion, the phonons' mean energy is 54 meV, and so the Huang–Rhys factor is 32. That makes the band 0.72 eV wide at half its height in the cold, and 0.82 eV at 300 K. The two states' parabolas cross 0.98 eV up, which is the classical barrier to capture without light. Any error in DD-RSH-CAM's gap passes into these energies. Stiff modes rule the phonons' mean energy, so the Huang–Rhys factor is a lower bound. This isn't the light of a transition within Gd's own d or f shells, which wasn't calculated. This hybrid's light, as it's calculated here, wasn't checked against measurement.", "In our tests on oxides of Zn, Cd or main-group metals, DD-RSH-CAM's gap was usually wider than the measured one, in nine of them by 0.7 eV on average. So this gap may be too wide, and levels may lie nearer one edge or both than is given.", "The search can miss holes that are trapped on separate anions, and the hybrid was given a further start for them only where its notes say so, on one choice of atoms. So a state with several holes may lie lower than any here, by some tenths of an eV or more, which would move or add levels on the valence band's side.", "This Gd has no valence electron left to give once the defect's charge is 0, so at +2 the further holes are on the host's atoms."]}, "run_times": ["HSE06 single point, with a search for lower states, in our DFT code, 2 runs (80 atoms): 212 to 436 s each on 8 vCPUs (AMD EPYC, Intel Xeon).", "HSE06 relaxation, with a search for lower states, in our DFT code, 4 runs (80 atoms): 111 to 1,910 s each on 8 vCPUs (AMD EPYC, Intel Xeon).", "HSE06 band edges of the host in our DFT code (10 atoms): 11 s on 16 vCPUs (AMD EPYC).", "HSE06 relaxation of the host's own cell in our DFT code (10 atoms): 19 s on 8 vCPUs (AMD EPYC).", "DD-RSH-CAM single point, with a search for lower states, in our DFT code, 2 runs (80 atoms): 341 to 834 s each on 8 vCPUs (AMD EPYC, Intel Xeon).", "DD-RSH-CAM relaxation, with a search for lower states, in our DFT code, 4 runs (80 atoms): 235 to 4,065 s each on 8 vCPUs (AMD EPYC, Intel Xeon).", "DD-RSH-CAM band edges of the host in our DFT code (10 atoms): 16 s on 16 vCPUs (AMD EPYC).", "DD-RSH-CAM relaxation of the host's own cell in our DFT code (10 atoms): 51 s on 8 vCPUs (AMD EPYC).", "DD-RSH-CAM band edges of the host in our DFT code (10 atoms): 34 s on 8 vCPUs (AMD EPYC).", "HSE06 single point of a reference in our DFT code, 2 runs (2 to 4 atoms): 27 to 37 s each on 8 vCPUs (AMD EPYC).", "r²SCAN single point, with a search for lower states, in our DFT code, 3 runs (80 atoms): 33 to 139 s each on 8 vCPUs (AMD EPYC, Intel Xeon).", "r²SCAN single point of a reference in our DFT code, 2 runs (2 to 4 atoms): 4 to 6 s each on 8 vCPUs (AMD EPYC)."]}